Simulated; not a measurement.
{"formula": "CaMn3P2", "space_group": "C2/m", "property": "magnetic moments under pressure", "method": {"name": "r²SCAN, from cells of slightly less and more volume with the shape and atoms relaxed, at 0 K", "program": "dft", "known_error": "In our tests of r²SCAN on three strongly magnetic metals, the net moment's fall with pressure was within 12% of the measured one in two of them, but three times too small in YFe₂, and in 29 crystals whose d ln m/d ln V was 1 or more, another meta-GGA found no magnetic order in half, and typically differed by a factor of two in the rest."}, "notes": ["r²SCAN can give V, Cr or Mn moments that are too large, or that the real metal lacks, and may then make it far too soft. In one test, on ten metals in which a third or more of the atoms were of those elements and had at least 1 μB, three bulk moduli were 24 to 43% below the measured ones, and the rest within 18%.", "The remaining notes are on the crystal's structure and ground state.", "r²SCAN can give a metal moments that are too large, or that the real one lacks, and can choose the wrong order.", "r²SCAN's large moments on Mn made several metals' volumes over 5% too large in our tests."], "caution": "The crystal's structure or ground state is in some doubt; see the notes after the results.", "values": {"log_moment_slope_with_log_volume": 0.74, "hydrostatic_bulk_modulus_GPa": 46.3}, "structure": {"cell": {"a": 15.396, "b": 3.767, "c": 8.556, "beta": 121.61}, "sites": [["Ca", "4i", 0.1317, 0, 0.0979], ["Mn", "4i", 0.0351, 0, 0.3872], ["Mn", "4i", 0.3212, 0, 0.5489], ["Mn", "4i", 0.3982, 0, 0.3336], ["P", "4i", 0.2067, 0, 0.6631], ["P", "4i", 0.4961, 0, 0.8]], "relaxed_in": "r²SCAN", "starting_structure": "a calculated one from the Alexandria database"}, "ground_state": {"method": "r²SCAN", "program": "dft", "energy_above_hull_meV_per_atom": 134, "magnetic_order": "antiferromagnetic"}, "notes_on_the_results": {"notes": ["With 2% less and more volume (steps of 0.02 in ln V), and the shape and atoms relaxed, in the same magnetic order, the pressure changes by +0.91 and −0.94 GPa, which is a bulk modulus of 46.3 GPa. Each 1% of volume changes a by 0.28%, b by 0.19% and c by 0.80%, and the angles too.", "The integral of the spin density's size, which is 1.89 μB per atom, changes by −1.49% when squeezed and by +1.45% when stretched, so d ln m/d ln V is 0.74.", "The remaining notes are on the crystal's structure and ground state.", "The crystal's relaxation moved far from the starting structure."]}, "run_times": {"this_property": ["r²SCAN relaxation in a fixed cell, 9 runs (24 atoms, 216 k-points, spin-polarised): from 55 s (2 steps) to 1.7 min (5 steps) on 16 vCPUs, summing to 12 min."]}}